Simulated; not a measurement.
{"stack_from_the_bottom_up": "NiSi(010) | 4 atomic planes of TiN(001) | NiSi(010)", "subject": "The electrical resistance and the adhesion of a thin crystalline layer between two conductors, as at the floor of a via in a chip's wiring.", "series": ["Conductors on both sides of 4 atomic planes of TiN(001) (what changes is the conductor, and with it the match of the lattices)", "Liners between two crystals of NiSi(010) (what changes is the liner, which is one sheet, a film of about 1 nm, or a few such films)"], "method": {"structure": "Plane-wave PAW r²SCAN in our DFT code, at 0 K, with a smooth cutoff centred on 510 eV and no spin–orbit coupling. The slab has 412 atoms and 143 Å², with vacuum beyond it and a dipole correction. Its crystals share one plane lattice, at which each bulk was relaxed along the normal. Each lead's outer planes keep that bulk's spacing, and the upper ones move as one block. The rest was relaxed with 8 k-points in the plane and 0.2 eV of Gaussian smearing, without spin.", "search": "The learned potentials PET-MAD-XS and PET-MAD proposed forms, in 1,125 relaxations and short anneals. Those varied each crystal's translation and twin, and the number of each lead's atoms at its face (by whole formula units), which come from or go to its bulk. The first, independent searches ended 0.01 and 0.04 J/m² over PET-MAD's lowest, and others went on from their forms, so a lower one may well exist. r²SCAN relaxed 7 forms, and the lowest is given. The potentials' search kept only forms whose leads stayed within 0.8 Å of their sites beneath their outermost atoms. This one went beyond that as r²SCAN relaxed it, so forms of its sort weren't searched, and a lower one may exist. Nor do the quoted tests of the relaxed depth cover such a form. The faces, their terminations and orientation, and the repeat were chosen, and not searched. The interfaces were kept sharp, so mixing and reaction weren't tried.", "resistance": "Landauer transmission at zero bias between two semi-infinite perfect crystals, from plane-wave PAW DFT in our DFT code, in r²SCAN, PBEsol and LAK (the meta-GGA of Lebeda, Aschebrock and Kümmel), all on one structure. The junction's potential comes from a slab of 652 atoms, with about 15 Å or more of each crystal, k-points that span 38 Å or more, a Gaussian smearing of 0.1 eV and no search for lower electronic states. Each crystal's potential comes from a bulk run of its own. The plane waves fade out smoothly around 510 eV in r²SCAN, 480 eV in PBEsol and 570 eV in LAK. The conductance per area, G, is averaged over the electrons' energies at 300 K, with the atoms at rest, and is summed over 34 inequivalent k-points in r²SCAN, on a fixed mesh of 8×8. With G₁ and G₂ the perfect crystals' ballistic conductances, the specific resistance is 1/G − (1/G₁ + 1/G₂)/2, a formula that takes the arriving electrons' directions to be randomised. 1 fΩ m² is 10⁻¹⁵ Ω m².", "adhesion": "The work of adhesion parts two materials. A bare lead is left with a perfect, pure face, for which any atoms come from or go to its bulk, and a film stays on its other side. The lower NiSi was also relaxed bare from its form in the stack, which ended 0.03 J/m² (2.5% of the work) over that face. The upper NiSi was also relaxed bare from its form in the stack, which ended 0.03 J/m² (2.5% of the work) over that face. Each half keeps the stack's plane lattice, and was shaken and relaxed by r²SCAN, with no search for reconstructions. The energies are single points with 12 k-points and 0.15 eV of smearing, extrapolated to none, each with a search for lower electronic states, which tries other magnetic orders in r²SCAN only. PBEsol and RPBE use r²SCAN's structures, scaled evenly to their own mean volume of the two leads."}, "checks_and_errors": {"resistance": "This method missed its lab check. On sharp joins of 27 pairs of elemental metals, the main method differed from the resistances measured in cold, mostly sputtered multilayers by a factor of 1.8 on average, with 16 too high, and several off by over threefold. A magnet counted by a quarter of the sum of its two spins' resistances. Without the 4 pairs that mix most in those samples the mean factor was 1.6. Where two pairs' measurements differ by over 75%, it ordered them rightly 83% of the time. Through a layer of h-BN it was many orders of magnitude under the one measurement, whose transferred sheet may not have been in clean contact. We found no usable measurement for a conducting liner, a residue or a compound's join. As a second code, SIESTA with TBtrans repeated 88 of our smaller junctions in PBEsol, on the same structures and by the same formula. Of those, 53 had a liner or residue, and 81 were drawn at random. It gave no result on 2 more. It hadn't finished 2 more. Our DFT code's whole resistance differed from SIESTA's by a median 1.9%, and by at most 17%.", "adhesion": "Works of adhesion missed our lab check, on 12 similar pairs, nearly all with Cu. Clean cells at 0 K differed from the measurements, most of which were made hot, by 99% of their size on average (10 too high).", "our_tests_of_these_stacks": "In 12 stacks, longer leads with refined k-points moved the resistance by under 4%, but by 9% through graphene. In eight, denser k-points moved the work by under 1%. Relaxing 4 Å more of each lead moved the work by up to 3%, and the resistance by up to 4% in six joins and by 5, 9 and 21% through three crystalline films. In 11 such stacks drawn at random, a search of twice the effort from another seed found a form over 0.01 J/m² lower once, by 0.08 J/m². The match matters more: Mo(001) | TiN(001) | Mo(001) had about three times the resistance and twice the adhesion with Mo[100] along TiN[110], atom for atom, as with their cube axes aligned, at 8:9 cells. ", "limits": "The film has no vacancies or grain boundaries, and its atoms are at rest, so it lacks a real film's own resistivity, and its resistance needn't rise with its thickness. A real liner is often amorphous, off its formula or oxidised. A small repeat has no widely spaced misfit dislocations, and fixes the crystals' orientation and strain."}, "layers_in_r²SCAN": {"lower NiSi": {"crystal": "MnP type", "axes_of_its_indices_A": [5.1, 3.3, 5.6], "surface_cells": 5, "principal_strains_in_the_plane_percent": [1.6, -1.3], "strain_along_the_normal_percent": -0.3}, "TiN": {"crystal": "rock salt", "surface_cells": 16, "principal_strains_in_the_plane_percent": [2.7, -3.0], "height_from_its_lowest_atom_to_its_highest_A": 7.06, "mean_and_largest_distance_of_an_atom_from_its_crystal's_site_A": [0.08, 0.36], "least_angle_between_its_closest_rows_of_metal_or_Si_atoms_and_those_of_the_crystal_below_deg": 3}, "upper NiSi": {"crystal": "MnP type", "axes_of_its_indices_A": [5.1, 3.3, 5.6], "surface_cells": 5, "principal_strains_in_the_plane_percent": [1.6, -1.3], "strain_along_the_normal_percent": -0.3, "least_angle_between_its_closest_rows_of_metal_or_Si_atoms_and_those_of_the_crystal_below_deg": 3}, "atoms_added_to_the_lower_and_the_upper_lead's_perfect_face": [2, 2]}, "resistance": {"by_method": {"r²SCAN": {"specific_resistance_fOhm_m2": 3.98, "conductance_per_fOhm_m2": 0.174, "perfect_crystal's_ballistic_conductance_per_fOhm_m2": 0.567, "percent_of_channels_reflected": 69.3, "change_in_the_resistance_on_every_other_k_point_percent": 1.3}, "PBEsol": {"specific_resistance_fOhm_m2": 3.73, "conductance_per_fOhm_m2": 0.1828, "perfect_crystal's_ballistic_conductance_per_fOhm_m2": 0.576, "percent_of_channels_reflected": 68.3, "change_in_the_resistance_on_every_other_k_point_percent": 2.2}, "LAK": {"specific_resistance_fOhm_m2": 4.15, "conductance_per_fOhm_m2": 0.1687, "perfect_crystal's_ballistic_conductance_per_fOhm_m2": 0.562, "percent_of_channels_reflected": 70.0, "change_in_the_resistance_on_every_other_k_point_percent": 1.2}}, "range_across_methods_as_percent_of_their_mean": 10.4, "what_it_adds_to_a_via_of_10_by_10_nm_in_r²SCAN_ohm": 39.8}, "adhesion": {"lower NiSi | TiN": {"work_of_adhesion_J_m2": {"r²SCAN": 1.3, "PBEsol": 1.46, "RPBE": 0.79}, "work_functions_of_the_parted_faces_in_r²SCAN_eV": {"lower half": 4.83, "upper half": 2.79}}, "TiN | upper NiSi": {"work_of_adhesion_J_m2": {"r²SCAN": 1.3, "PBEsol": 1.46, "RPBE": 0.79}, "work_functions_of_the_parted_faces_in_r²SCAN_eV": {"lower half": 2.79, "upper half": 4.83}}}, "other_low_forms": [{"r²SCAN_energy_over_the_given_form_J_m2": 0.005, "r²SCAN_specific_resistance_fOhm_m2": 3.72, "notes": ["The upper NiSi is distorted. In each repeat 1 Ni site, 1.7 Å beneath its perfect face, has no such atom within 0.8 Å. The nearest Ni to it is 0.81 Å away, and 0.8 Å further out."]}, {"r²SCAN_energy_over_the_given_form_J_m2": 0.056, "PBEsol_single_point_energy_over_the_given_form_J_m2": 0.013, "RPBE_single_point_energy_over_the_given_form_J_m2": 0.045, "atoms_added_to_the_lower_and_the_upper_lead's_perfect_face": [4, 2], "r²SCAN_specific_resistance_fOhm_m2": 3.86, "notes": ["It's the lowest relaxed form whose leads are whole, and rebuilt ones that aren't listed may lie under it."]}, {"r²SCAN_energy_over_the_given_form_J_m2": 0.092, "atoms_added_to_the_lower_and_the_upper_lead's_perfect_face": [4, 4], "r²SCAN_specific_resistance_fOhm_m2": 3.64, "notes": ["Its leads are whole."]}], "with_copper_for_comparison": {"Cu(111) | 4 atomic planes of TiN(001) | Cu(111)": {"specific_resistance_fOhm_m2": {"r²SCAN": 2.28, "PBEsol": 2.24, "LAK": 2.31}, "work_of_adhesion_J_m2": {"r²SCAN": 1.35, "PBEsol": 1.46, "RPBE": 0.74}}}, "bonds_and_charges_in_r²SCAN": {"lower NiSi | TiN": {"about": "The lower NiSi's first layer here also takes in atoms from beneath its outermost ones, and the spacing counts from the mean height of them all.", "their_ranges_of_heights_A": [1.02, 0.54], "pairs_of_the_two_materials": {"Si-N": {"shortest_A": 1.79, "within_2.18_A": {"per_nm2": 2.8, "mean_A": 1.85}}, "Si-Ti": {"shortest_A": 2.55, "within_3.07_A": {"per_nm2": 15.4, "mean_A": 2.79}}, "Ni-N": {"shortest_A": 1.93, "within_2.41_A": {"per_nm2": 3.5, "mean_A": 2.1}}, "Ni-Ti": {"shortest_A": 2.6, "within_3.3_A": {"per_nm2": 18.2, "mean_A": 2.89}}}, "atoms_at_the_interface": {"lower NiSi": {"Si": {"atoms": 11, "mean_bader_charge_e": 0.42}, "Ni": {"atoms": 11, "mean_bader_charge_e": -0.46}}, "TiN": {"Ti": {"atoms": 16, "mean_bader_charge_e": 1.8}, "N": {"atoms": 16, "mean_bader_charge_e": -1.79}}}}, "TiN | upper NiSi": {"about": "The upper NiSi's first layer here also takes in atoms from beneath its outermost ones, and the spacing counts from the mean height of them all.", "their_ranges_of_heights_A": [0.57, 1.01], "pairs_of_the_two_materials": {"N-Si": {"shortest_A": 1.77, "within_2.18_A": {"per_nm2": 2.8, "mean_A": 1.85}}, "N-Ni": {"shortest_A": 1.94, "within_2.41_A": {"per_nm2": 4.2, "mean_A": 2.15}}, "Ti-Si": {"shortest_A": 2.56, "within_3.07_A": {"per_nm2": 15.4, "mean_A": 2.8}}, "Ti-Ni": {"shortest_A": 2.59, "within_3.3_A": {"per_nm2": 17.5, "mean_A": 2.88}}}, "atoms_at_the_interface": {"TiN": {"Ti": {"atoms": 16, "mean_bader_charge_e": 1.8}, "N": {"atoms": 16, "mean_bader_charge_e": -1.8}}, "upper NiSi": {"Si": {"atoms": 11, "mean_bader_charge_e": 0.43}, "Ni": {"atoms": 11, "mean_bader_charge_e": -0.46}}}}, "the leads' deeper relaxed planes": {"lower NiSi": {"Si": {"atoms": 30, "mean_bader_charge_e": 0.56}, "Ni": {"atoms": 30, "mean_bader_charge_e": -0.54}}, "upper NiSi": {"Si": {"atoms": 30, "mean_bader_charge_e": 0.56}, "Ni": {"atoms": 30, "mean_bader_charge_e": -0.54}}}, "net_bader_charge_e_per_nm2": {"lower NiSi": 0.0, "TiN": 0.0, "upper NiSi": 0.1}}, "notes": ["The lower NiSi is distorted. In each repeat 1 Ni site, 1.7 Å beneath its perfect face, has no such atom within 0.8 Å. The nearest Ni to it is 0.82 Å away, and 0.8 Å further out.", "The upper NiSi is distorted. In each repeat 1 Ni site, 1.7 Å beneath its perfect face, has no such atom within 0.8 Å. The nearest Ni to it is 0.81 Å away, and 0.8 Å further out."], "structure": {"about": "The relaxed slab. Its first 60 atoms and its next 60 are perfect crystal, which the lower and the upper lead continue.", "cell_A": [[11.751, 0.0, 0.0], [0.5616, 12.142, 0.0], [0.0, 0.0, 45.0]], "atoms_A": [["Si", 8.603, 3.08, 9.835], ["Si", 11.178, 7.937, 9.835], ["Si", 1.44, 0.651, 9.835], ["Si", 4.015, 5.508, 9.835], ["Si", 6.59, 10.365, 9.835], ["Si", 10.04, 0.251, 9.835], ["Si", 0.864, 5.108, 9.835], ["Si", 3.439, 9.965, 9.835], ["Si", 5.452, 2.68, 9.835], ["Si", 8.027, 7.536, 9.835], ["Ni", 6.264, 0.564, 9.835], ["Ni", 8.838, 5.42, 9.835], ["Ni", 11.413, 10.277, 9.835], ["Ni", 1.676, 2.992, 9.835], ["Ni", 4.25, 7.849, 9.835], ["Ni", 8.797, 10.884, 9.835], ["Ni", 10.81, 3.599, 9.835], ["Ni", 1.634, 8.456, 9.835], ["Ni", 3.647, 1.17, 9.835], ["Ni", 6.222, 6.027, 9.835], ["Si", 7.971, 0.305, 8.167], ["Si", 10.546, 5.162, 8.167], ["Si", 1.37, 10.019, 8.167], ["Si", 3.383, 2.733, 8.167], ["Si", 5.958, 7.59, 8.167], ["Si", 9.97, 9.618, 8.167], ["Si", 0.233, 2.333, 8.167], ["Si", 2.807, 7.19, 8.167], ["Si", 5.382, 12.047, 8.167], ["Si", 7.396, 4.762, 8.167], ["Ni", 9.777, 1.814, 8.167], ["Ni", 0.6, 6.671, 8.167], ["Ni", 3.175, 11.528, 8.167], ["Ni", 5.188, 4.243, 8.167], ["Ni", 7.763, 9.1, 8.167], ["Ni", -0.003, -0.007, 8.167], ["Ni", 2.572, 4.849, 8.167], ["Ni", 5.147, 9.706, 8.167], ["Ni", 7.16, 2.421, 8.167], ["Ni", 9.735, 7.278, 8.167], ["Si", 8.603, 3.08, 6.5], ["Si", 11.178, 7.937, 6.5], ["Si", 1.44, 0.651, 6.5], ["Si", 4.015, 5.508, 6.5], ["Si", 6.59, 10.365, 6.5], ["Si", 10.04, 0.251, 6.5], ["Si", 0.864, 5.108, 6.5], ["Si", 3.439, 9.965, 6.5], ["Si", 5.452, 2.68, 6.5], ["Si", 8.027, 7.536, 6.5], ["Ni", 6.264, 0.564, 6.5], ["Ni", 8.838, 5.42, 6.5], ["Ni", 11.413, 10.277, 6.5], ["Ni", 1.676, 2.992, 6.5], ["Ni", 4.25, 7.849, 6.5], ["Ni", 8.797, 10.884, 6.5], ["Ni", 10.81, 3.599, 6.5], ["Ni", 1.634, 8.456, 6.5], ["Ni", 3.647, 1.17, 6.5], ["Ni", 6.222, 6.027, 6.5], ["Ni", 6.804, 5.722, 34.219], ["Ni", 4.23, 0.866, 34.219], ["Ni", 2.216, 8.151, 34.219], ["Ni", 11.393, 3.294, 34.219], ["Ni", 9.379, 10.579, 34.219], ["Ni", 8.776, 3.901, 34.219], ["Ni", 6.763, 11.186, 34.219], ["Ni", 4.188, 6.329, 34.219], ["Ni", 1.613, 1.472, 34.219], ["Ni", 11.351, 8.758, 34.219], ["Si", 9.144, 8.239, 34.219], ["Si", 6.569, 3.382, 34.219], ["Si", 4.556, 10.667, 34.219], ["Si", 1.981, 5.81, 34.219], ["Si", 11.157, 0.953, 34.219], ["Si", 10.581, 5.41, 34.219], ["Si", 8.006, 0.553, 34.219], ["Si", 5.993, 7.838, 34.219], ["Si", 3.418, 2.982, 34.219], ["Si", 1.405, 10.267, 34.219], ["Ni", 10.317, 6.973, 35.886], ["Ni", 7.742, 2.116, 35.886], ["Ni", 5.729, 9.402, 35.886], ["Ni", 3.154, 4.545, 35.886], ["Ni", 1.141, 11.83, 35.886], ["Ni", 0.538, 5.151, 35.886], ["Ni", 9.714, 0.295, 35.886], ["Ni", 7.701, 7.58, 35.886], ["Ni", 5.126, 2.723, 35.886], ["Ni", 3.113, 10.008, 35.886], ["Si", 8.512, 5.464, 35.886], ["Si", 5.937, 0.607, 35.886], ["Si", 3.924, 7.892, 35.886], ["Si", 1.349, 3.035, 35.886], ["Si", 11.087, 10.321, 35.886], ["Si", 9.95, 2.635, 35.886], ["Si", 7.936, 9.92, 35.886], ["Si", 5.361, 5.064, 35.886], ["Si", 2.787, 0.207, 35.886], ["Si", 0.773, 7.492, 35.886], ["Ni", 6.804, 5.722, 37.553], ["Ni", 4.23, 0.866, 37.553], ["Ni", 2.216, 8.151, 37.553], ["Ni", 11.393, 3.294, 37.553], ["Ni", 9.379, 10.579, 37.553], ["Ni", 8.776, 3.901, 37.553], ["Ni", 6.763, 11.186, 37.553], ["Ni", 4.188, 6.329, 37.553], ["Ni", 1.613, 1.472, 37.553], ["Ni", 11.351, 8.758, 37.553], ["Si", 9.144, 8.239, 37.553], ["Si", 6.569, 3.382, 37.553], ["Si", 4.556, 10.667, 37.553], ["Si", 1.981, 5.81, 37.553], ["Si", 11.157, 0.953, 37.553], ["Si", 10.581, 5.41, 37.553], ["Si", 8.006, 0.553, 37.553], ["Si", 5.993, 7.838, 37.553], ["Si", 3.418, 2.982, 37.553], ["Si", 1.405, 10.267, 37.553], ["Si", 8.712, 3.213, 16.794], ["Si", 11.184, 7.984, 16.475], ["Si", 1.521, 0.741, 16.284], ["Si", 3.868, 5.564, 16.367], ["Si", 5.481, 9.311, 17.169], ["Si", 10.997, 0.099, 17.011], ["Si", 0.961, 5.118, 16.349], ["Si", 3.286, 10.007, 16.519], ["Si", 5.375, 2.666, 16.669], ["Si", 7.863, 7.439, 16.181], ["Ni", 6.281, 0.626, 16.247], ["Ni", 8.893, 5.479, 16.578], ["Ni", 11.397, 10.234, 16.218], ["Ni", 1.824, 2.982, 16.471], ["Ni", 4.168, 7.85, 16.186], ["Ni", 9.054, 9.19, 16.898], ["Ni", 11.039, 3.556, 16.777], ["Ni", 1.626, 8.459, 16.241], ["Ni", 3.727, 1.165, 16.182], ["Ni", 6.064, 6.204, 16.671], ["Si", 8.013, 0.368, 14.818], ["Si", 10.554, 5.057, 14.999], ["Si", 1.362, 10.071, 14.732], ["Si", 3.404, 2.828, 14.785], ["Si", 5.9, 7.49, 14.731], ["Si", 9.889, 9.62, 14.738], ["Si", 0.146, 2.43, 14.907], ["Si", 2.695, 7.132, 14.71], ["Si", 5.406, 11.953, 14.779], ["Si", 7.389, 4.842, 15.023], ["Ni", 9.809, 1.547, 15.612], ["Ni", 0.493, 6.661, 14.774], ["Ni", 3.182, 11.509, 14.787], ["Ni", 5.234, 4.27, 14.971], ["Ni", 7.752, 9.029, 14.575], ["Ni", 0.016, 0.057, 14.696], ["Ni", 2.526, 4.84, 14.675], ["Ni", 5.184, 9.694, 14.723], ["Ni", 7.259, 2.543, 15.061], ["Ni", 9.731, 7.216, 14.813], ["Si", 8.611, 2.988, 13.274], ["Si", 11.127, 7.961, 13.142], ["Si", 1.487, 0.71, 13.129], ["Si", 4.059, 5.481, 13.135], ["Si", 6.605, 10.428, 13.1], ["Si", 10.011, 0.381, 13.302], ["Si", 0.793, 5.107, 13.115], ["Si", 3.428, 9.95, 13.134], ["Si", 5.526, 2.749, 13.246], ["Si", 8.049, 7.396, 13.077], ["Ni", 6.305, 0.621, 13.193], ["Ni", 8.853, 5.312, 13.232], ["Ni", 11.38, 10.326, 13.166], ["Ni", 1.646, 3.008, 13.123], ["Ni", 4.237, 7.829, 13.137], ["Ni", 8.813, 10.935, 13.112], ["Ni", 10.802, 3.616, 13.166], ["Ni", 1.596, 8.454, 13.121], ["Ni", 3.691, 1.207, 13.214], ["Ni", 6.255, 5.933, 13.11], ["Si", 7.977, 0.338, 11.471], ["Si", 10.529, 5.155, 11.488], ["Si", 1.351, 10.046, 11.492], ["Si", 3.404, 2.729, 11.512], ["Si", 5.951, 7.576, 11.494], ["Si", 9.976, 9.623, 11.491], ["Si", 0.201, 2.349, 11.492], ["Si", 2.797, 7.174, 11.485], ["Si", 5.389, 12.091, 11.516], ["Si", 7.437, 4.714, 11.504], ["Ni", 9.756, 1.827, 11.543], ["Ni", 0.581, 6.683, 11.481], ["Ni", 3.184, 11.541, 11.492], ["Ni", 5.201, 4.229, 11.484], ["Ni", 7.758, 9.087, 11.517], ["Ni", 11.736, 0.02, 11.538], ["Ni", 2.567, 4.843, 11.499], ["Ni", 5.149, 9.711, 11.489], ["Ni", 7.156, 2.429, 11.513], ["Ni", 9.732, 7.264, 11.468], ["Ti", 10.258, 10.542, 18.886], ["Ti", 7.284, 10.676, 18.812], ["Ti", 4.268, 10.713, 18.986], ["Ti", 1.426, 10.515, 18.58], ["Ti", 9.812, 1.572, 18.79], ["Ti", 6.773, 1.403, 18.818], ["Ti", 3.862, 1.475, 18.841], ["Ti", 1.037, 1.533, 18.791], ["Ti", 10.014, 4.665, 18.925], ["Ti", 7.051, 4.656, 18.808], ["Ti", 3.985, 4.552, 18.832], ["Ti", 1.094, 4.558, 18.833], ["Ti", 10.088, 7.56, 18.858], ["Ti", 7.204, 7.598, 18.855], ["Ti", 4.093, 7.503, 18.843], ["Ti", 1.192, 7.561, 18.919], ["N", 8.823, 12.129, 18.844], ["N", 5.821, 12.112, 18.902], ["N", 2.35, 0.002, 18.968], ["N", 11.773, 12.12, 18.879], ["N", 8.355, 3.003, 18.606], ["N", 5.447, 3.055, 18.499], ["N", 2.495, 3.058, 18.824], ["N", 11.312, 3.048, 18.807], ["N", 8.586, 6.089, 18.788], ["N", 5.629, 6.091, 18.777], ["N", 2.626, 6.093, 18.934], ["N", 11.463, 6.066, 18.978], ["N", 8.701, 9.12, 18.866], ["N", 5.703, 9.1, 18.931], ["N", 2.768, 9.073, 19.04], ["N", 11.654, 9.126, 19.027], ["Ti", 8.278, 0.015, 20.927], ["Ti", 5.309, 0.003, 21.001], ["Ti", 2.323, -0.009, 21.052], ["Ti", 11.198, -0.005, 20.964], ["Ti", 8.368, 3.01, 20.835], ["Ti", 5.467, 3.062, 20.864], ["Ti", 2.521, 3.048, 21.0], ["Ti", 11.327, 3.018, 20.961], ["Ti", 8.517, 6.073, 20.954], ["Ti", 5.587, 6.072, 20.928], ["Ti", 2.667, 6.06, 20.994], ["Ti", 11.48, 6.081, 21.034], ["Ti", 8.679, 9.115, 20.984], ["Ti", 5.713, 9.083, 20.969], ["Ti", 2.764, 9.102, 21.056], ["Ti", 11.643, 9.151, 21.057], ["N", 6.842, 1.511, 20.846], ["N", 3.906, 1.526, 20.923], ["N", 0.97, 1.527, 20.958], ["N", 9.794, 1.519, 20.89], ["N", 6.995, 4.555, 20.842], ["N", 4.053, 4.555, 20.919], ["N", 1.115, 4.553, 20.982], ["N", 9.928, 4.549, 20.932], ["N", 7.135, 7.597, 20.956], ["N", 4.186, 7.584, 20.969], ["N", 1.25, 7.583, 20.991], ["N", 10.072, 7.6, 20.972], ["N", 7.271, 10.623, 20.942], ["N", 4.318, 10.622, 21.057], ["N", 1.397, 10.631, 21.032], ["N", 10.217, 10.63, 20.962], ["Ti", 6.855, 1.528, 22.958], ["Ti", 3.909, 1.523, 23.045], ["Ti", 0.973, 1.518, 23.128], ["Ti", 9.798, 1.514, 23.042], ["Ti", 7.0, 4.557, 22.967], ["Ti", 4.05, 4.547, 23.031], ["Ti", 1.097, 4.528, 23.122], ["Ti", 9.901, 4.514, 23.043], ["Ti", 7.142, 7.61, 23.113], ["Ti", 4.223, 7.603, 23.113], ["Ti", 1.262, 7.593, 23.105], ["Ti", 10.042, 7.603, 23.104], ["Ti", 7.255, 10.606, 23.092], ["Ti", 4.316, 10.598, 23.165], ["Ti", 1.401, 10.642, 23.228], ["Ti", 10.198, 10.642, 23.08], ["N", 5.453, 3.039, 23.018], ["N", 2.517, 3.038, 23.114], ["N", 11.323, 3.021, 23.104], ["N", 8.38, 3.025, 23.015], ["N", 5.599, 6.072, 23.074], ["N", 2.655, 6.067, 23.152], ["N", 11.454, 6.068, 23.1], ["N", 8.531, 6.072, 23.103], ["N", 5.733, 9.111, 23.139], ["N", 2.788, 9.104, 23.205], ["N", 11.603, 9.117, 23.174], ["N", 8.664, 9.122, 23.128], ["N", 5.308, -0.003, 23.095], ["N", 2.374, 0.0, 23.194], ["N", 11.187, 0.004, 23.124], ["N", 8.241, 0.001, 23.051], ["Ti", 5.486, 3.019, 25.179], ["Ti", 2.601, 3.027, 25.189], ["Ti", 11.201, 2.931, 25.22], ["Ti", 8.294, 2.979, 25.197], ["Ti", 5.625, 5.984, 25.17], ["Ti", 2.688, 6.125, 25.268], ["Ti", 11.428, 6.179, 25.122], ["Ti", 8.532, 5.952, 25.238], ["Ti", 5.747, 9.151, 25.262], ["Ti", 2.728, 8.997, 25.241], ["Ti", 11.563, 9.086, 25.244], ["Ti", 8.719, 9.138, 25.274], ["Ti", 5.385, 0.111, 25.097], ["Ti", 2.417, 0.084, 25.236], ["Ti", 11.673, 12.126, 25.235], ["Ti", 8.223, 0.024, 25.198], ["N", 4.09, 4.561, 25.175], ["N", 1.091, 4.534, 25.165], ["N", 9.888, 4.482, 25.069], ["N", 7.008, 4.54, 24.993], ["N", 4.213, 7.577, 25.211], ["N", 1.221, 7.568, 25.197], ["N", 10.05, 7.601, 25.169], ["N", 7.14, 7.585, 25.178], ["N", 4.298, 10.591, 25.434], ["N", 1.395, 10.648, 25.562], ["N", 10.186, 10.659, 25.261], ["N", 7.248, 10.647, 25.238], ["N", 3.968, 1.529, 25.233], ["N", 1.016, 1.53, 25.28], ["N", 9.741, 1.528, 25.098], ["N", 6.832, 1.51, 25.03], ["Si", 7.193, 10.545, 16.145], ["Ni", 9.077, 11.828, 16.956], ["Si", 4.661, 10.805, 27.248], ["Si", 6.584, 3.418, 27.557], ["Si", 9.219, 8.369, 27.783], ["Si", 11.01, 1.005, 27.685], ["Si", 0.89, 4.724, 26.917], ["Si", 6.962, 7.693, 27.043], ["Si", 8.098, 0.584, 27.69], ["Si", 10.45, 5.422, 27.571], ["Si", 1.332, 10.256, 27.396], ["Si", 3.252, 2.891, 27.866], ["Ni", 2.234, 8.21, 27.811], ["Ni", 4.268, 0.929, 27.452], ["Ni", 6.777, 5.673, 27.813], ["Ni", 9.539, 10.596, 27.558], ["Ni", 11.315, 3.28, 27.896], ["Ni", 4.448, 4.636, 27.15], ["Ni", 6.988, 11.152, 27.256], ["Ni", 8.777, 3.879, 27.824], ["Ni", 11.432, 8.758, 27.89], ["Ni", 1.459, 1.654, 27.379], ["Si", 3.967, 7.963, 29.238], ["Si", 5.936, 0.502, 29.039], ["Si", 8.499, 5.518, 29.302], ["Si", 11.102, 10.423, 29.272], ["Si", 1.302, 2.927, 29.332], ["Si", 5.286, 5.068, 29.309], ["Si", 7.854, 10.039, 29.137], ["Si", 9.83, 2.566, 29.36], ["Si", 0.796, 7.393, 29.28], ["Si", 2.784, 0.292, 29.028], ["Ni", 5.761, 9.148, 28.446], ["Ni", 7.626, 2.102, 29.287], ["Ni", 10.318, 6.961, 29.259], ["Ni", 1.188, 11.861, 29.088], ["Ni", 3.15, 4.47, 29.486], ["Ni", 7.718, 7.645, 29.35], ["Ni", 9.657, 0.287, 29.376], ["Ni", 0.582, 5.131, 29.348], ["Ni", 3.211, 10.135, 28.988], ["Ni", 5.122, 2.664, 29.223], ["Si", 4.566, 10.573, 30.774], ["Si", 6.512, 3.406, 30.909], ["Si", 9.188, 8.297, 30.921], ["Si", 11.199, 0.923, 30.92], ["Si", 2.003, 5.878, 30.959], ["Si", 5.969, 7.968, 30.752], ["Si", 7.933, 0.55, 30.941], ["Si", 10.563, 5.398, 30.914], ["Si", 1.478, 10.337, 30.809], ["Si", 3.446, 2.836, 30.978], ["Ni", 2.259, 8.21, 30.864], ["Ni", 4.248, 0.756, 30.819], ["Ni", 6.772, 5.77, 30.886], ["Ni", 9.348, 10.597, 30.935], ["Ni", 11.378, 3.274, 30.916], ["Ni", 4.211, 6.381, 30.939], ["Ni", 6.754, 11.201, 30.877], ["Ni", 8.732, 3.904, 30.925], ["Ni", 11.392, 8.797, 30.84], ["Ni", 1.648, 1.374, 30.948], ["Si", 3.931, 7.925, 32.582], ["Si", 5.92, 0.596, 32.562], ["Si", 8.493, 5.49, 32.56], ["Si", 11.108, 10.317, 32.542], ["Si", 1.341, 3.022, 32.559], ["Si", 5.369, 5.067, 32.564], ["Si", 7.903, 9.937, 32.562], ["Si", 9.937, 2.622, 32.567], ["Si", 0.778, 7.538, 32.537], ["Si", 2.831, 0.158, 32.55], ["Ni", 5.709, 9.414, 32.511], ["Ni", 7.722, 2.129, 32.571], ["Ni", 10.324, 6.986, 32.561], ["Ni", 1.154, 11.816, 32.571], ["Ni", 3.152, 4.531, 32.534], ["Ni", 7.688, 7.607, 32.515], ["Ni", 9.708, 0.288, 32.559], ["Ni", 0.54, 5.157, 32.559], ["Ni", 3.11, 10.017, 32.538], ["Ni", 5.124, 2.708, 32.588], ["Si", 2.591, 5.991, 27.926], ["Ni", 4.477, 7.274, 27.106]]}, "run_times": ["r²SCAN relaxation of a bulk crystal, in our DFT code, 2 runs (2 to 8 atoms): 6 to 35 s each on 8 vCPUs (AMD EPYC).", "r²SCAN relaxation of the bulk crystals on their common plane lattice, in our DFT code (8 atoms): 117 s on 16 vCPUs (AMD EPYC).", "search for the stack's forms with the learned potentials PET-MAD-XS and PET-MAD, 4 runs (408 to 412 atoms): 2,605 to 9,127 s each on 32 vCPUs (AMD EPYC).", "r²SCAN relaxation of the stack, in our DFT code, 7 runs (408 to 416 atoms): 74 to 87 s each on one H100.", "r²SCAN single point of a strained bulk crystal, in our DFT code (8 atoms): 135 s on 16 vCPUs (Intel Xeon 6975P-C).", "r²SCAN single point, in our DFT code, 8 runs (140 to 416 atoms): 63 to 244 s each on one H100.", "r²SCAN relaxation of one of the parted halves, in our DFT code, 3 runs (140 to 142 atoms): 333 to 364 s each on 32 vCPUs (AMD EPYC, Intel Xeon).", "r²SCAN relaxation of one of the parted halves, in our DFT code, 3 runs (140 to 270 atoms): 26 to 54 s each on one H100.", "PBEsol relaxation of a bulk crystal, in our DFT code (8 atoms): 32 s on 16 vCPUs (AMD EPYC).", "PBEsol single point, in our DFT code, 5 runs (140 to 414 atoms): 48 to 133 s each on one H100.", "RPBE relaxation of a bulk crystal, in our DFT code (8 atoms): 27 s on 16 vCPUs (AMD EPYC).", "RPBE single point, in our DFT code, 5 runs (140 to 414 atoms): 39 to 137 s each on one H100.", "PBEsol single point of a strained bulk crystal, in our DFT code (8 atoms): 47 s on 16 vCPUs (AMD EPYC).", "RPBE single point of a strained bulk crystal, in our DFT code (8 atoms): 82 s on 16 vCPUs (Intel Xeon 6975P-C).", "PBEsol single point, in our DFT code (140 atoms): 531 s on 32 vCPUs (AMD EPYC).", "RPBE single point, in our DFT code (140 atoms): 494 s on 32 vCPUs (AMD EPYC).", "r²SCAN transmission in our DFT code, 4 runs (652 to 656 atoms): 587 to 595 s each on one H100.", "PBEsol transmission in our DFT code (652 atoms): 519 s on one H100.", "LAK transmission in our DFT code (652 atoms): 758 s on one H100."]}